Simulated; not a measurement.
{"material": "amorphous AlYO₃ on 4H-SiC", "family": "amorphous insulators on GaN and silicon carbide", "design": {"channel": "4H-SiC", "host": "Y", "guest": "Al", "share": 0.5, "nitrogen": 0}, "what": "one cell of amorphous AlYO₃", "formula": "Al22Y22O66", "method": "Quenched from the melt with the learned potential PET-MAD, which also gave the vibrations, and relaxed with its cell in r²SCAN (our DFT code). The gap with vibrations is from one snapshot, so its difference from the gap at rest is noisy. A gap is at Γ. It passes over one filled level for every 20 anions, and up to as many empty ones that are spread over fewer than ten atoms. The optical permittivity is from r²SCAN in VASP.", "check_against_measurements": {"summary": "Barriers for holes were compared with 18 photoemission values from three groups, mostly of simple oxides on GaN. A change of insulator within one group's values was 0.63 eV off, against 1.03 eV for predicting no change, but among the metal oxides alone it was hardly better than predicting no change. Barriers for electrons failed the same check (1.6 eV off, no better than no change), and oxynitrides, the interface's own dipole and the other properties are unchecked.", "properties": {"barrier for holes": {"bar": "missed, with an error in a change of 0.63 eV, where 0.5 was allowed and predicting no change gives 1.03", "least_change_taken_as_resolved": "0.65 eV"}}, "failed": {"barrier for electrons": "an error in a change of 1.63 eV, against a bar of 0.50 and 1.60 for predicting no change"}}, "known_limit": "Against 12 measured cases on GaN and SiC, ten of this method's conduction edges were within about 0.8 eV, as often high as low. MgO's was about 3 eV too low, and that of an oxide of Al and Ti 1.5 eV too high. So a change in the barrier for electrons between insulators was no better than predicting none.", "caveats": ["By our own rule, a cell is partly crystallised if its cations' strongest Bragg peak is over half a perfect crystal's. Glassy ones have 0.15 to 0.4 of it, and some lie between.", "The hybrid's gaps of these glasses can miss those of real films by about 2 eV either way. Silica's is 9.9 eV against a measured 8.9 (Afanas'ev and Stesmans, 2000), and MgO's barriers on GaN are 2.3 eV for holes and 0.1 for electrons, against a measured 1.2 and 2.8 (Supardan and colleagues, 2019)."], "quench_ps": 13.8, "partly_crystallised": false, "density_g_cm3": 3.995, "optical_permittivity_zz": 3.149, "gap_ev": {"r2scan": 4.327, "hse06": 5.324, "dielectric_dependent_pbe0": 6.688, "dielectric_dependent_pbe0_with_vibrations": 6.553}, "cations": {"Al": {"anions_around": 4.273, "median_bond_angstrom": 1.773}, "Y": {"anions_around": 6.545, "median_bond_angstrom": 2.32}}, "largest_force_left_ev_angstrom": 0.014, "structure_from_learned_potential": {"lattice_angstrom": [[11.456, 0.0, 0.0], [0.0, 11.456, 0.0], [0.0, 0.0, 11.456]], "sites_fractional": [["Al", 0.2464, 0.2109, 0.8634], ["O", 0.4497, 0.8553, 0.474], ["O", 0.6712, 0.7815, 0.4378], ["Y", 0.9523, 0.9901, 0.1499], ["O", 0.5094, 0.4794, 0.2351], ["Y", 0.6707, 0.5117, 0.0862], ["O", 0.0777, 0.3822, 0.0381], ["O", 0.3133, 0.4874, 0.3855], ["Y", 0.2118, 0.9612, 0.0109], ["O", 0.7511, 0.6086, 0.9376], ["O", 0.0093, 0.6872, 0.8497], ["O", 0.7578, 0.427, 0.6977], ["O", 0.5727, 0.17, 0.7328], ["Y", 0.3916, 0.4955, 0.8602], ["O", 0.2264, 0.7554, 0.5458], ["Al", 0.3536, 0.7904, 0.763], ["Y", 0.9964, 0.9281, 0.7924], ["Y", 0.8314, 0.7535, 0.3015], ["Y", 0.4255, 0.7289, 0.0913], ["O", 0.9601, 0.4409, 0.8171], ["Y", 0.6773, 0.0134, 0.734], ["O", 0.917, 0.2087, 0.4223], ["O", 0.1582, 0.3228, 0.8131], ["Y", 0.625, 0.7265, 0.8598], ["O", 0.4292, 0.2724, 0.4357], ["Al", 0.4855, 0.9432, 0.9619], ["O", 0.7052, 0.2381, 0.2914], ["Al", 0.1544, 0.6887, 0.9052], ["O", 0.8419, 0.4265, 0.1075], ["Y", 0.1402, 0.7198, 0.2037], ["O", 0.0223, 0.9071, 0.987], ["O", 0.5066, 0.7345, 0.2659], ["Y", 0.0306, 0.8874, 0.4718], ["Al", 0.6294, 0.5029, 0.6387], ["Y", 0.8945, 0.5878, 0.6994], ["O", 0.2954, 0.613, 0.1822], ["Al", 0.9848, 0.4595, 0.1385], ["Al", 0.7211, 0.9252, 0.0255], ["O", 0.2077, 0.9622, 0.4374], ["O", 0.3166, 0.1792, 0.7199], ["O", 0.3485, 0.0813, 0.2829], ["O", 0.3773, 0.2969, 0.928], ["Al", 0.0923, 0.2471, 0.1244], ["O", 0.7648, 0.2647, 0.8974], ["O", 0.4748, 0.1562, 0.1096], ["Y", 0.8915, 0.7179, 0.9935], ["Al", 0.8436, 0.3357, 0.7892], ["O", 0.1131, 0.1477, 0.2636], ["O", 0.6447, 0.4376, 0.4958], ["O", 0.5049, 0.5896, 0.9777], ["Al", 0.3505, 0.2437, 0.0736], ["Al", 0.4591, 0.0284, 0.2003], ["O", 0.34, 0.9193, 0.6707], ["Al", 0.8974, 0.111, 0.6301], ["O", 0.9413, 0.4746, 0.5525], ["O", 0.8246, 0.8323, 0.1305], ["Al", 0.5459, 0.8473, 0.359], ["O", 0.768, 0.0477, 0.1106], ["O", 0.1521, 0.2957, 0.4578], ["O", 0.4337, 0.8166, 0.8874], ["O", 0.8579, 0.046, 0.7664], ["Y", 0.4586, 0.2742, 0.6291], ["Al", 0.2103, 0.0319, 0.2995], ["O", 0.2018, 0.5435, 0.9038], ["O", 0.0143, 0.7383, 0.3456], ["O", 0.3305, 0.3441, 0.1837], ["Y", 0.593, 0.5827, 0.3665], ["O", 0.6143, 0.3311, 0.0731], ["Y", 0.0966, 0.3771, 0.6316], ["Al", 0.0463, 0.2523, 0.3574], ["O", 0.5938, 0.8458, 0.6945], ["O", 0.0145, 0.018, 0.6062], ["O", 0.9169, 0.2596, 0.669], ["O", 0.3768, 0.0385, 0.8971], ["O", 0.7017, 0.6448, 0.6684], ["Al", 0.1271, 0.7137, 0.6592], ["O", 0.5169, 0.4355, 0.7241], ["Al", 0.0938, 0.4316, 0.8968], ["Al", 0.3526, 0.4861, 0.2372], ["O", 0.5778, 0.9832, 0.292], ["Al", 0.3039, 0.0352, 0.7602], ["O", 0.1663, 0.0483, 0.8325], ["Al", 0.296, 0.3469, 0.4475], ["O", 0.9895, 0.774, 0.6326], ["O", 0.3855, 0.6455, 0.7367], ["O", 0.8933, 0.9476, 0.3432], ["O", 0.5202, 0.6232, 0.5453], ["Y", 0.7944, 0.2428, 0.0932], ["O", 0.0375, 0.3555, 0.243], ["O", 0.2207, 0.764, 0.0217], ["Y", 0.5289, 0.2865, 0.261], ["O", 0.1407, 0.5644, 0.6533], ["O", 0.7574, 0.0934, 0.5593], ["O", 0.5938, 0.8338, 0.0324], ["O", 0.4005, 0.9294, 0.0975], ["Y", 0.5728, 0.2165, 0.9187], ["O", 0.3016, 0.3954, 0.5975], ["O", 0.2141, 0.1803, 0.0338], ["Al", 0.6094, 0.7464, 0.5812], ["O", 0.7377, 0.5985, 0.252], ["O", 0.1978, 0.7815, 0.7848], ["Al", 0.3112, 0.8837, 0.5195], ["O", 0.9704, 0.167, 0.0842], ["O", 0.7801, 0.8521, 0.8933], ["O", 0.009, 0.6112, 0.1196], ["Y", 0.3298, 0.582, 0.5612], ["O", 0.6153, 0.0246, 0.9279], ["Y", 0.8137, 0.3468, 0.5138], ["Y", 0.7552, 0.0766, 0.3697], ["O", 0.151, 0.9258, 0.2003]]}, "structure_after_r2scan": {"lattice_angstrom": [[11.606, -0.468, -0.528], [-0.468, 11.174, 0.108], [-0.528, 0.108, 11.6]], "sites_fractional": [["Al", 0.2399, 0.215, 0.8633], ["O", 0.4348, 0.8366, 0.4645], ["O", 0.6713, 0.7854, 0.443], ["Y", 0.9717, 0.0012, 0.1578], ["O", 0.4802, 0.4502, 0.2396], ["Y", 0.6768, 0.4958, 0.0844], ["O", 0.0772, 0.3937, 0.0296], ["O", 0.3136, 0.4838, 0.3896], ["Y", 0.2165, 0.969, 0.0149], ["O", 0.7413, 0.6166, 0.9534], ["O", 0.0053, 0.7046, 0.8467], ["O", 0.7535, 0.4048, 0.6838], ["O", 0.5612, 0.1459, 0.7312], ["Y", 0.3736, 0.4885, 0.8273], ["O", 0.2296, 0.7617, 0.5452], ["Al", 0.3567, 0.799, 0.7605], ["Y", 0.0227, 0.9228, 0.7745], ["Y", 0.8396, 0.7487, 0.2998], ["Y", 0.4169, 0.7108, 0.0888], ["O", 0.9583, 0.4332, 0.8092], ["Y", 0.6931, 0.0143, 0.7772], ["O", 0.9023, 0.2226, 0.377], ["O", 0.1576, 0.3284, 0.8085], ["Y", 0.6086, 0.7219, 0.8737], ["O", 0.3795, 0.2546, 0.4651], ["Al", 0.4904, 0.9403, 0.9807], ["O", 0.6642, 0.2368, 0.345], ["Al", 0.1525, 0.6944, 0.8995], ["O", 0.846, 0.4151, 0.1053], ["Y", 0.1438, 0.7258, 0.2029], ["O", 0.0262, 0.9186, 0.984], ["O", 0.4967, 0.7161, 0.2734], ["Y", 0.0425, 0.8992, 0.4678], ["Al", 0.6349, 0.496, 0.6391], ["Y", 0.9073, 0.5807, 0.681], ["O", 0.2801, 0.6053, 0.1834], ["Al", 0.9904, 0.4626, 0.1265], ["Al", 0.7195, 0.9231, 0.052], ["O", 0.2208, 0.9801, 0.4444], ["O", 0.3357, 0.2038, 0.7423], ["O", 0.3686, 0.086, 0.2967], ["O", 0.3706, 0.3116, 0.9383], ["Al", 0.1166, 0.2686, 0.1283], ["O", 0.7845, 0.2121, 0.8609], ["O", 0.4664, 0.177, 0.129], ["Y", 0.8932, 0.7389, 0.9843], ["Al", 0.8466, 0.3167, 0.7688], ["O", 0.1197, 0.1544, 0.2755], ["O", 0.6044, 0.4063, 0.5037], ["O", 0.4885, 0.5834, 0.9718], ["Al", 0.3475, 0.2566, 0.0777], ["Al", 0.4607, 0.0336, 0.2043], ["O", 0.353, 0.9356, 0.6724], ["Al", 0.8977, 0.0949, 0.6201], ["O", 0.9213, 0.4631, 0.537], ["O", 0.8353, 0.8329, 0.1327], ["Al", 0.5407, 0.8366, 0.3651], ["O", 0.7797, 0.0503, 0.1402], ["O", 0.1335, 0.3068, 0.4677], ["O", 0.4359, 0.8195, 0.8909], ["O", 0.8685, 0.0065, 0.7425], ["Y", 0.4752, 0.2799, 0.6322], ["Al", 0.224, 0.0487, 0.3076], ["O", 0.2043, 0.5534, 0.8957], ["O", 0.024, 0.746, 0.3364], ["O", 0.2767, 0.3332, 0.1778], ["Y", 0.5856, 0.5688, 0.3644], ["O", 0.6385, 0.3191, 0.0238], ["Y", 0.0751, 0.3777, 0.6244], ["Al", 0.0412, 0.2637, 0.3455], ["O", 0.6115, 0.8365, 0.7011], ["O", 0.0247, 0.0298, 0.5979], ["O", 0.919, 0.248, 0.6594], ["O", 0.3929, 0.0437, 0.9083], ["O", 0.728, 0.6373, 0.66], ["Al", 0.1342, 0.7147, 0.6485], ["O", 0.5306, 0.4401, 0.7382], ["Al", 0.0954, 0.4329, 0.8885], ["Al", 0.3282, 0.4738, 0.2408], ["O", 0.5742, 0.9747, 0.2935], ["Al", 0.3255, 0.0499, 0.7658], ["O", 0.1849, 0.0523, 0.8232], ["Al", 0.2783, 0.3574, 0.4766], ["O", 0.0024, 0.7783, 0.619], ["O", 0.3913, 0.6594, 0.7228], ["O", 0.9006, 0.9452, 0.345], ["O", 0.5384, 0.6159, 0.5473], ["Y", 0.8042, 0.23, 0.0473], ["O", 0.0601, 0.3741, 0.2372], ["O", 0.219, 0.7697, 0.0218], ["Y", 0.4915, 0.2671, 0.3226], ["O", 0.1105, 0.565, 0.6644], ["O", 0.7664, 0.101, 0.5349], ["O", 0.5886, 0.8281, 0.0544], ["O", 0.4023, 0.9272, 0.1034], ["Y", 0.5351, 0.2092, 0.9069], ["O", 0.3061, 0.4278, 0.6129], ["O", 0.2125, 0.1777, 0.0247], ["Al", 0.6381, 0.7442, 0.5891], ["O", 0.7263, 0.5857, 0.2605], ["O", 0.2045, 0.7852, 0.7791], ["Al", 0.3212, 0.8956, 0.5216], ["O", 0.9846, 0.1784, 0.0875], ["O", 0.7562, 0.8698, 0.9141], ["O", 0.0049, 0.6208, 0.1094], ["Y", 0.3527, 0.6126, 0.54], ["O", 0.6183, 0.0362, 0.9607], ["Y", 0.7854, 0.3155, 0.4968], ["Y", 0.7586, 0.0736, 0.3451], ["O", 0.1648, 0.9391, 0.2019]]}, "run_times": ["r²SCAN and HSE06 on the channel's crystal in our DFT code (8 atoms): 8 s on 16 vCPUs (Intel Xeon).", "melt, quench and vibrations of the glass with PET-MAD, 6 runs (110 atoms): 1,494 to 2,301 s each on 4 vCPUs (AMD EPYC).", "r²SCAN relaxation of the glass in our DFT code, 6 runs (110 atoms): 90 to 662 s each on 16 vCPUs (AMD EPYC, Intel Xeon).", "levels of the glass in our DFT code, once with HSE06 and twice with dielectric-dependent PBE0, 6 runs (110 atoms): 173 to 328 s each on 16 vCPUs (AMD EPYC, Intel Xeon).", "melt and quench of the insulator on the channel with PET-MAD, 10 runs (280 atoms): 1,130 to 1,272 s each on 16 vCPUs (AMD EPYC).", "r²SCAN relaxation of the stack in our DFT code, 10 runs (376 atoms): 143 to 517 s each on 16 vCPUs (AMD EPYC, Intel Xeon)."]}